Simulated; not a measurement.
{"formula": "Au2Bi", "space_group": "I4/mmm", "property": "orbital make-up of the electronic states", "method": {"name": "r²SCAN, with Löwdin's projections of the states", "program": "our DFT code", "known_error": "In our tests on 61 crystals, our DFT code and VASP agreed within 0.05 eV on a centre and 1 point on a share nine times in ten, but another choice of orbitals often changes a share by 10 to 60% of itself, and typically moves a centre by 0.1 eV, or by 0.3 for an early metal's d and 0.7 for a metal's p."}, "notes": ["Our DFT code projects the states on free atoms' orbitals, made orthogonal by Löwdin's method, and our own script averages over energy, so counts and shares are approximate.", "A shell's centre is the mean energy of the middle 80% of its filled states, over all its element's atoms, and its marks are the means around their 10% and 90% points. Its count includes its share of the bonds, so a formally empty shell has one too.", "Energies are from the Fermi level, and states are counted down to −12 eV, or −17 for Bi 6s and Bi 6p. A shell may have gaps between its marks, so its centre is a mean and needn't be a level. Weight in a distant band can pull a mark far out, and the centre too.", "Densities of states are of both spins, and are converged to about 5%, except beside narrow peaks and in dips. Those at the Fermi level are averaged over about 0.1 eV, so beside a steep edge they take in its tail.", "The rest of the states lies in shells that aren't named, such as most elements' outer s, or in no orbital, as between the atoms. Most metals' empty p shells aren't projected on, so their neighbours' counts and shares take in part of that weight.", "These states are calculated without spin–orbit coupling, which would split Au 5d and Bi 6p."], "caution": "The crystal's structure or ground state is in some doubt; see the notes after the results.", "values": {"filled_shells": {"Au 5d": {"electrons_per_atom": 9.7, "centre_eV": -4.38, "lower_mark_eV": -5.8, "upper_mark_eV": -2.9}, "Bi 6s": {"electrons_per_atom": 2.0, "centre_eV": -10.97, "lower_mark_eV": -12.6, "upper_mark_eV": -3.7}, "Bi 6p": {"electrons_per_atom": 3.2, "centre_eV": -3.73, "lower_mark_eV": -6.9, "upper_mark_eV": -0.5}}, "states_at_the_fermi_level_per_eV_per_atom": 0.34, "mean_states_per_eV_per_atom_in_ranges_from_the_fermi_level": {"−1.5 to 0 eV": 0.38, "−0.3 to 0 eV": 0.4, "0 to 0.3 eV": 0.3, "0 to 1.5 eV": 0.37}, "shares_at_the_fermi_level_percent": {"Bi 6p": 52, "Au 5d": 15, "Bi 6s": 2, "the rest": 31}, "states_at_the_fermi_level_per_eV_per_atom_of_its_element": {"Au 5d": 0.079, "Bi 6s": 0.02, "Bi 6p": 0.54}}, "structure": {"cell": {"a": 3.607, "c": 9.982}, "sites": [["Au", "4e", 0, 0, 0.3162], ["Bi", "2a", 0, 0, 0]], "relaxed_in": "r²SCAN", "starting_structure": "a calculated one from the Alexandria database"}, "ground_state": {"method": "r²SCAN", "program": "our DFT code", "energy_above_hull_meV_per_atom": 123, "magnetic_order": "none"}, "notes_on_the_results": {"notes": ["Within 1.5 eV of the Fermi level the density of states, per eV and atom and averaged over about 0.1 eV, is highest (0.50) at +1.05 eV. Within 1.5 eV of the Fermi level it is lowest (0.26) at +0.60 eV.", "The remaining notes are on the crystal's structure and ground state.", "Another structure of this formula, a measured one (COD 9013900) in space group Fd-3m, lies 96 meV per atom below the crystal."]}, "run_times": {"this_property": ["Our DFT code, r²SCAN single point with density of states (3 atoms, 11×11×11 k-mesh, 19×19×19 k-mesh for the density of states): 42 s on 4 vCPUs (Intel Xeon)."]}}